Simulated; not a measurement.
{"formula": "YRh5InAs2", "space_group": "P4/mmm", "property": "Bader charges", "method": {"name": "r²SCAN, with Bader's analysis of the density", "program": "our DFT code", "known_error": "In our tests on over 100 crystals, our DFT code's and VASP's mean charges of an element differed by 0.01 e in the median, and by about 0.3 e at most, in perchlorates, where our DFT code's match a calculation with all the electrons."}, "notes": ["Sites are numbered by element in the order of the structure's list, and are given only where an element's atoms differ by 0.05 e or more.", "A Bader charge is not an oxidation state: in a salt it's usually smaller, and in an alloy it also counts how the atoms share the space.", "Our own script averages the atoms' charges, and gives any maximum of the density on a bond between two like atoms of a non-metal or metalloid to those atoms.", "Electrons between the atoms, as in an electride, count as an atom's unless the density has a maximum there."], "structure": {"cell": {"a": 4.144, "c": 8.614}, "sites": [["Y", "1a", 0, 0, 0], ["Rh", "1d", 0.5, 0.5, 0.5], ["Rh", "4i", 0, 0.5, 0.2801], ["In", "1b", 0, 0, 0.5], ["As", "2h", 0.5, 0.5, 0.1456]], "relaxed_in": "r²SCAN", "starting_structure": "a calculated one from the Alexandria database"}, "values": {"mean_charges_e": {"Y": 1.85, "Rh": -0.42, "In": 0.79, "As": -0.28}, "charges_of_unlike_sites_e": {"Rh1": -0.31, "Rh2": -0.45}, "mean_basin_volumes_Å3": {"Y": 14.9, "Rh": 17.1, "In": 14.5, "As": 16.6}}, "ground_state": {"method": "r²SCAN", "program": "our DFT code", "energy_above_hull_meV_per_atom": 53, "magnetic_order": "none"}, "run_times": {"this_property": ["Our DFT code, r²SCAN single point with Bader charges (9 atoms, 576 k-points): 30 s on 4 vCPUs (AMD EPYC)."]}}